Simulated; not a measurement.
{"formula": "HfZrBiAs", "space_group": "P6_3mc", "property": "relaxed structure and formation energy", "method": {"name": "r²SCAN", "program": "our DFT code", "known_error": "On compounds other than oxides and halides in our tests, it missed measured formation enthalpies by 0.06 eV per atom and volumes by 1.6% on average. Its competing phases and elements may have used any of our builds. Put on one zero, their energies agreed within 0.13 meV per atom in nine of ten, but about one magnetic run in fifty ended in another state."}, "notes": ["A learned potential took the relaxation's first steps, and DFT finished it. No distortion of lower symmetry was looked for, except any that an order of spins or orbitals brings, so the crystal may be unstable against one.", "The values with spin–orbit coupling rest on a further run, with no atom moved. All the others leave it out. In our tests on six compounds, our DFT code and VASP differed by 0.01 eV per atom on average in the coupling's effect on the formation energy.", "The hull is built from a list of measured and predicted phases of these elements, in the same method. Most of those were relaxed by a learned potential and then loosely by DFT, which in a few left the potential's cell as it was.", "In our tests the cohesive energies of 22 transition metals missed by 0.4 eV per atom on average, and a compound carries its elements' errors in proportion.", "Without spin–orbit coupling, which lowers free atoms of Tl, Pb, Bi and Po, the cohesive energy is too high.", "The states at the Fermi level are averaged over about 0.1 eV.", "Our list of phases has no other structure of this formula, so none was compared."], "values": {"formation_energy_eV_per_atom": -0.852, "energy_above_hull_meV_per_atom": 0, "cohesive_energy_eV_per_atom": 5.15, "band_gap_eV": 0.0, "states_at_fermi_level_per_eV_per_atom": 0.26, "unenhanced_sommerfeld_coefficient_mJ_per_K2_per_mol_of_atoms": 0.61, "density_g_per_cm3": 10.09, "volume_Å3_per_atom": 22.77, "magnetic_order": "none", "formation_energy_with_spin_orbit_eV_per_atom": -0.841, "band_gap_with_spin_orbit_eV": 0.0, "states_at_fermi_level_with_spin_orbit_per_eV_per_atom": 0.24, "dimensions_of_bonding": 3, "is_polar": true, "nearest_neighbours_Å": {"Hf–As": 2.66, "Zr–As": 2.69, "Hf–Bi": 3.01}, "neighbours": {"Hf": "3 As at 2.66 Å, 3 Bi at 3.01 Å and 3 Zr at 3.60 Å", "Zr": "3 As at 2.69 Å, 3 Bi at 3.03 Å and 3 Hf at 3.60 Å", "Bi": "3 Hf at 3.01 Å and 3 Zr at 3.03 Å", "As": "3 Hf at 2.66 Å and 3 Zr at 2.69 Å [AsHf₃Zr₃ octahedron, angles 85 to 96°]"}, "shortest_distances_of_other_pairs_Å": {"Hf–Hf": 3.95, "Zr–Zr": 3.95, "Bi–Bi": 3.95}, "lowest_mixture_of_other_formulas": [{"formula": "Hf3ZrBi2As2", "space_group": "P3m1", "share_of_atoms": 0.5, "formation_energy_eV_per_atom": -0.79, "structure_is_from": "OQMD"}, {"formula": "HfZr3Bi2As2", "space_group": "P3m1", "share_of_atoms": 0.5, "formation_energy_eV_per_atom": -0.91, "structure_is_from": "OQMD"}], "energy_above_that_mixture_meV_per_atom": -2}, "structure": {"cell": {"a": 3.952, "c": 13.466}, "sites": [["Hf", "2b", "1/3", "2/3", 0], ["Zr", "2b", "1/3", "2/3", 0.2933], ["Bi", "2b", "1/3", "2/3", 0.6453], ["As", "2a", 0, 0, 0.399]], "relaxed_in": "r²SCAN", "before_relaxation": {"source": "a calculated one from the Open Quantum Materials Database", "space_group": "P6_3mc", "cell": {"a": 3.954, "c": 13.566}, "sites": [["Hf", "2b", "1/3", "2/3", 0], ["Zr", "2b", "1/3", "2/3", 0.294], ["Bi", "2b", "1/3", "2/3", 0.646], ["As", "2a", 0, 0, 0.3995]]}}, "notes_on_the_results": {"notes": ["Through its 3 As, Hf shares edges with 3 Zr, and corners with 6 Hf (Hf–As–Hf 96°) and 3 Zr. Through its 3 As, Zr shares edges with 3 Hf, and corners with 3 Hf and 6 Zr (Zr–As–Zr 95°). That count leaves out Bi.", "The formation energy is relative to hcp Hf, ω-Zr (lower in r²SCAN than its usual form), rhombohedral Bi and black As (not its usual form).", "The relaxed crystal is itself among the listed phases, one from OQMD.", "No lower state came from starting with parallel spins.", "Its electrons could fill whole bands, but these overlap the next by at least 0.70 eV."]}, "run_times": {"relaxation_and_ground_state": ["The learned potential PET-MAD, first guess at the structure, which DFT may not use (8 atoms): 16 s on 4 vCPUs (AMD EPYC).", "Our DFT code, r²SCAN single point, 5 runs (8 atoms): from 17 s (243 k-points, light settings) to 37 s (676 k-points) on 4 vCPUs (Intel Xeon), summing to 2.1 min.", "Our DFT code, r²SCAN relaxation (8 atoms, 300 k-points, 5 steps): 38 s on 4 vCPUs (Intel Xeon).", "Our DFT code, r²SCAN single point with band energies, 3 runs (8 atoms, 300 k-points): from 20 s (bands at 22 k-points) to 54 s (bands at 123 k-points) on 4 vCPUs (Intel Xeon), summing to 95 s.", "Our DFT code, r²SCAN single point with band energies (8 atoms, 300 k-points, bands at 359 k-points): 26 s on 16 vCPUs (Intel Xeon).", "Our DFT code, r²SCAN single point with density of states (8 atoms, 192 k-points, 1,536-point k-mesh for the density of states): 31 s on 4 vCPUs (Intel Xeon).", "Our DFT code, r²SCAN+SOC single point with density of states (8 atoms, 192 k-points, 1,536-point k-mesh for the density of states): 38 s on 16 vCPUs (Intel Xeon).", "Together these used 37 vCPU-minutes."]}}